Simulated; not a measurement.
{"formula": "YbHgPb", "space_group": "P6_3/mmc", "property": "orbital make-up of the electronic states", "method": {"name": "r²SCAN, with Löwdin's projections of the states", "program": "our DFT code", "known_error": "In our tests on 61 crystals, our DFT code and VASP agreed within 0.05 eV on a centre and 1 point on a share nine times in ten, but another choice of orbitals often changes a share by 10 to 60% of itself, and typically moves a centre by 0.1 eV, or by 0.3 for an early metal's d and 0.7 for a metal's p."}, "notes": ["Our DFT code projects the states on free atoms' orbitals, made orthogonal by Löwdin's method, and our own script averages over energy, so counts and shares are approximate.", "A shell's centre is the mean energy of the middle 80% of its filled states, over all its element's atoms, and its marks are the means around their 10% and 90% points. Its count includes its share of the bonds, so a formally empty shell has one too.", "Energies are from the Fermi level, and states are counted down to −12 eV, or −17 for Yb 5d, Hg 5d, Pb 6s and Pb 6p. A shell may have gaps between its marks, so its centre is a mean and needn't be a level. Weight in a distant band can pull a mark far out, and the centre too.", "Densities of states are of both spins, and are converged to about 5%, except beside narrow peaks and in dips. Those at the Fermi level are averaged over about 0.1 eV, so beside a steep edge they take in its tail.", "The rest of the states lies in shells that aren't named, such as most elements' outer s, or in no orbital, as between the atoms. Most metals' empty p shells aren't projected on, so their neighbours' counts and shares take in part of that weight.", "The d shell of Yb is wide enough to take in part of the neighbours' states, so its weight in the filled states and at the Fermi level can be too high.", "These states are calculated without spin–orbit coupling, which would split Hg 5d, Pb 6p and Yb 4f.", "The remaining notes are on the crystal's structure and ground state.", "A real form can lie above another if it is made at high pressure or temperature. DFT can also misrank two forms, as r²SCAN puts rutile above anatase, and hcp Co above bcc.", "r²SCAN binds trivalent Yb too weakly, by about 0.6 eV for each Yb atom beyond its usual error, and divalent YbCl₂ by 0.4, in our tests against measurement. It also puts Yb's filled 4f levels too high, which narrows the gap of a compound of divalent Yb or closes it."], "caution": "The crystal's structure or ground state is in some doubt; see the notes after the results.", "structure": {"cell": {"a": 5.083, "c": 7.201}, "sites": [["Yb", "2a", 0, 0, 0], ["Hg", "2c", "1/3", "2/3", 0.25], ["Pb", "2d", "1/3", "2/3", 0.75]], "relaxed_in": "r²SCAN", "starting_structure": "a calculated one from the Materials Project"}, "values": {"filled_shells": {"Yb 5d": {"electrons_per_atom": 1.9, "centre_eV": -3.63, "lower_mark_eV": -9.6, "upper_mark_eV": -0.4}, "Yb 4f": {"electrons_per_atom": 13.8, "centre_eV": -0.41, "lower_mark_eV": -0.5, "upper_mark_eV": -0.3}, "Hg 5d": {"electrons_per_atom": 9.9, "centre_eV": -7.82, "lower_mark_eV": -8.2, "upper_mark_eV": -7.4}, "Pb 6s": {"electrons_per_atom": 1.5, "centre_eV": -8.92, "lower_mark_eV": -10.3, "upper_mark_eV": -4.1}, "Pb 6p": {"electrons_per_atom": 3.1, "centre_eV": -2.51, "lower_mark_eV": -6.4, "upper_mark_eV": -0.5}}, "states_at_the_fermi_level_per_eV_per_atom": 0.74, "mean_states_per_eV_per_atom_in_ranges_from_the_fermi_level": {"−1.5 to 0 eV": 3.49, "−0.3 to 0 eV": 1.11, "0 to 0.3 eV": 0.56, "0 to 1.5 eV": 0.49}, "shares_at_the_fermi_level_percent": {"Pb 6p": 31, "Yb 4f": 28, "Yb 5d": 26, "Hg 5d": 2, "Pb 6s": 1, "the rest": 11}, "states_at_the_fermi_level_per_eV_per_atom_of_its_element": {"Yb 5d": 0.58, "Yb 4f": 0.63, "Hg 5d": 0.042, "Pb 6s": 0.03, "Pb 6p": 0.68}}, "ground_state": {"method": "r²SCAN", "program": "our DFT code", "energy_above_hull_meV_per_atom": 111, "magnetic_order": "none"}, "notes_on_the_results": {"notes": ["Within 1.5 eV of the Fermi level the density of states, per eV and atom and averaged over about 0.1 eV, is highest (21.19) at −0.40 eV. It stays above half of that from −0.53 to −0.33 eV. Within 1.5 eV of the Fermi level it is lowest (0.37) at −1.40 eV.", "The remaining notes are on the crystal's structure and ground state.", "Another structure of this formula, one built by analogy with a form of EuHgPb, in space group P6_3mc, lies 77 meV per atom below the crystal.", "Spin–orbit coupling takes the ground state's density of states at the Fermi level from 0.74 to 1.58 per eV per atom. So large a change may come from a sharp peak, and is then unreliable."]}, "run_times": {"this_property": ["Our DFT code, r²SCAN single point with density of states (6 atoms, 320 k-points, 2,025-point k-mesh for the density of states): 36 s on 4 vCPUs (AMD EPYC)."]}}